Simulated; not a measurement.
{"formula": "RhPoCl", "space_group": "C2/m", "property": "electric field gradients and quadrupole couplings", "method": {"name": "r²SCAN+rVV10", "program": "dft", "known_error": "In our tests on 74 crystals, 83 quadrupole couplings of various elements lay typically 10% from the measured ones, and within 25% four times in five, though small ones can be far off."}, "notes": ["The gradients are for atoms at rest. Vzz is the tensor's principal value of largest size. A coupling is the size of eQVzz/h, for the isotope's tabulated quadrupole moment Q (Stone, IAEA, INDC(NDS)-0833, 2021).", "Spin–orbit coupling is left out, which can move the gradients at and beside Po. In our tests it moved some heavy elements' by next to nothing, and Bi's in Bi₂Se₃ by over half.", "We haven't compared a gradient at Po with measurement, so the known error doesn't cover it.", "The remaining notes are on the crystal's structure and ground state.", "Nearly all the compounds of Po from which the hull is built are copies of like elements' compounds, so a missing competing phase is likelier than usual."], "caution": "Some of these results are doubtful; see the notes after them.", "values": {"sites": {"Rh": {"Vzz_1e21_V_per_m2": -1.54, "asymmetry": 0.51}, "Po": {"Vzz_1e21_V_per_m2": -25.3, "asymmetry": 0.96}, "Cl": {"Vzz_1e21_V_per_m2": 3.34, "asymmetry": 0.75, "Vzz_axis": "at 39° to its shortest bond (to Rh)", "isotope": "35Cl", "quadrupole_coupling_size_MHz": 6.6, "highest_NQR_line_MHz": 3.59}}}, "structure": {"cell": {"a": 13.296, "b": 3.745, "c": 6.741, "beta": 120.2}, "sites": [["Rh", "4i", 0.2505, 0, 0.2408], ["Po", "4i", 0.1285, 0, 0.4548], ["Cl", "4i", 0.368, 0, 0.0421]], "relaxed_in": "r²SCAN+rVV10", "starting_structure": "a guess, made by putting other elements into another crystal's structure, with its cell estimated from like compounds, by learned potentials and a fit to DFT's volumes"}, "ground_state": {"method": "r²SCAN+rVV10", "program": "dft", "energy_above_hull_meV_per_atom": 0, "magnetic_order": "none"}, "notes_on_the_results": {"notes": ["By Löwdin's projections, Cl's p orbital along the axis of Vzz holds 1.78 electrons, and the two across it 1.84 each on average. These counts move charge from anions to cations, so they compare only between sites with like neighbours, and to about 0.03 electron. In our tests an imbalance of under 0.2 electron followed the gradient poorly.", "Where the asymmetry is near 1, Vzz's sign and axis say little.", "The remaining notes are on the crystal's structure and ground state.", "In our tests on compounds of Rh, Ir, Pd, Pt or Au with oxygen or a halogen, so narrow a gap in r²SCAN+rVV10 was typically 45 to 65% narrower than HSE06's, which may itself be too wide."]}, "run_times": {"this_property": ["r²SCAN+rVV10 single point with electric field gradients (6 atoms, 288 k-points): 14 s on 4 vCPUs (AMD EPYC).", "r²SCAN+rVV10 single point (6 atoms, 288 k-points): 16 s on 4 vCPUs (AMD EPYC).", "Together these used 2.0 vCPU-minutes."]}}